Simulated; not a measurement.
{"formula": "CrNbS4", "space_group": "P2/m", "property": "band gap", "method": {"name": "HSE06, without phonons or spin–orbit coupling", "program": "dft", "known_error": "In our tests HSE06 left no gap in two magnets that are measured to have one of about 1 eV or more."}, "notes": ["The calculation keeps the crystal's symmetry, so it could miss a gap that needs orbitals or charges to order, or atoms to pair.", "The remaining notes are on the crystal's structure and ground state.", "r²SCAN+rVV10 can give a metal moments that are too large, or that the real one lacks, and can choose the wrong order."], "caution": "The crystal's structure or ground state is in some doubt; see the notes after the results.", "values": {"band_gap_eV": 0.0}, "structure": {"cell": {"a": 5.793, "b": 3.43, "c": 6.242, "beta": 107.99}, "sites": [["Cr", "1a", 0, 0, 0], ["Nb", "1e", 0.5, 0.5, 0], ["S", "2m", 0.2465, 0, 0.7543], ["S", "2n", 0.2368, 0.5, 0.2369]], "relaxed_in": "r²SCAN+rVV10", "starting_structure": "a calculated one from the Alexandria database"}, "ground_state": {"method": "r²SCAN+rVV10", "program": "dft", "energy_above_hull_meV_per_atom": 53, "band_gap_eV": 0.0, "magnetic_order": "antiferromagnetic"}, "notes_on_the_results": {"notes": ["The bands touch, cross or nearly do, so any gap is under 0.05 eV.", "The band edges aren't followed once the gap has closed, so how far the bands overlap or have crossed is unknown.", "The remaining notes are on the crystal's structure and ground state.", "The ground state's bands, in r²SCAN+rVV10, touch or overlap only slightly, and that functional can close a real gap."]}, "run_times": {"this_property": ["HSE06 single point with band energies, 2 runs (12 atoms, 72 k-points, bands at 5 k-points, spin-polarised): 77 to 84 s each on 16 vCPUs (Intel Xeon).", "PBEsol+U single point, 6 runs (12 atoms, 12 k-points, spin-polarised): 4 to 9 s each on 4 vCPUs, summing to 34 s.", "PBEsol+U search for the lowest filling of the orbitals (12 atoms, 12 k-points, spin-polarised, light settings): 3 s on 4 vCPUs (AMD EPYC).", "Together these used 45 vCPU-minutes."]}}